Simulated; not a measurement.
{"series": "MoSiGeN₄ (N–Si–N–Mo–N–Ge–N from the bottom) on one layer, antiparallel, on a common lattice", "what_changes": "the lower layer", "about": "These values are gathered from the members' own records, and the series may have further members that aren't given here. A pair of members is compared in the methods that have both. The methods disagree on it if two put it in opposite orders, each by more than any stated margin, and it's otherwise too close to tell if one is within that margin. Signs are counted likewise. A percentage is null where the mean size is within the margin. Agreement between methods doesn't show that they're right.", "quantities": [{"quantity": "the barrier to sliding out of the lower hollow, in meV per cell"}, {"quantity": "the binding energy, in meV/Å²"}, {"quantity": "the spacing in the lower hollow, in Å", "methods_and_checks": ["Plane-wave PAW DFT in VASP, for free-standing layers with static nuclei, each in its method's own structure. Any values in HSE06 or the RPA are instead single points on the r²SCAN+rVV10 structures. Each layer's type of structure is assumed, and it may never have been made in that form. r²SCAN+rVV10's steps are 10% off measured ones in bilayers and 20% in thicker stacks, for BN and dichalcogenides. It puts MoS₂'s above those of WS₂, MoSe₂ and WSe₂, where the one study of all four puts it lowest. Barriers, binding energies and gaps weren't checked against measurements, and the one wall's width that was is 51% too large. "], "members": [{"member": "MoSiGeN₄ (N–Ge–N–Mo–N–Si–N from the bottom)", "r²SCAN+rVV10": 2.864, "LDA": 2.797}, {"member": "MoSiGeN₄ (N–Si–N–Mo–N–Ge–N from the bottom)", "r²SCAN+rVV10": 2.839, "LDA": 2.777}, {"member": "MoSi₂N₄", "r²SCAN+rVV10": 2.886, "LDA": 2.832}, {"member": "WSi₂N₄", "r²SCAN+rVV10": 2.884, "LDA": 2.828}], "agreement": {"margin": 0.005, "all methods": {"on_each_member's_sign": {"agree": 4, "disagree": 0}, "on_each_pair's_order": {"agree": 5, "disagree": 0, "too_close_to_tell": 1}}, "LDA against r²SCAN+rVV10": {"on_each_member's_sign": {"agree": 4, "disagree": 0}, "on_each_pair's_order": {"agree": 5, "disagree": 0, "too_close_to_tell": 1}, "mean_difference": -0.0597, "mean_absolute_difference_as_percent_of_the_mean_size": 2.1, "mean_absolute_difference_in_changes_between_members_as_percent_of_their_mean_size": 28.0}}}, {"quantity": "the gap in the hollow that is lower in r²SCAN+rVV10, in eV", "methods_and_checks": ["Plane-wave PAW DFT in VASP, for free-standing layers with static nuclei, each in its method's own structure. Any values in HSE06 or the RPA are instead single points on the r²SCAN+rVV10 structures. Each layer's type of structure is assumed, and it may never have been made in that form. r²SCAN+rVV10's steps are 10% off measured ones in bilayers and 20% in thicker stacks, for BN and dichalcogenides. It puts MoS₂'s above those of WS₂, MoSe₂ and WSe₂, where the one study of all four puts it lowest. Barriers, binding energies and gaps weren't checked against measurements, and the one wall's width that was is 51% too large. "], "members": [{"member": "MoSiGeN₄ (N–Ge–N–Mo–N–Si–N from the bottom)", "r²SCAN+rVV10": 1.435, "LDA": 1.296, "HSE06": 1.848}, {"member": "MoSiGeN₄ (N–Si–N–Mo–N–Ge–N from the bottom)", "r²SCAN+rVV10": 0.88, "LDA": 0.725, "HSE06": 1.278}, {"member": "MoSi₂N₄", "r²SCAN+rVV10": 1.643, "LDA": 1.49, "HSE06": 2.082}, {"member": "WSi₂N₄", "r²SCAN+rVV10": 1.436, "LDA": 1.311, "HSE06": 1.823}], "agreement": {"margin": 0.02, "all methods": {"on_each_member's_sign": {"agree": 4, "disagree": 0}, "on_each_pair's_order": {"agree": 5, "disagree": 0, "too_close_to_tell": 1}}, "LDA against r²SCAN+rVV10": {"on_each_member's_sign": {"agree": 4, "disagree": 0}, "on_each_pair's_order": {"agree": 5, "disagree": 0, "too_close_to_tell": 1}, "mean_difference": -0.143, "mean_absolute_difference_as_percent_of_the_mean_size": 10.6, "mean_absolute_difference_in_changes_between_members_as_percent_of_their_mean_size": 4.5}, "HSE06 against r²SCAN+rVV10": {"on_each_member's_sign": {"agree": 4, "disagree": 0}, "on_each_pair's_order": {"agree": 5, "disagree": 0, "too_close_to_tell": 1}, "mean_difference": 0.409, "mean_absolute_difference_as_percent_of_the_mean_size": 30.3, "mean_absolute_difference_in_changes_between_members_as_percent_of_their_mean_size": 7.5}}}, {"quantity": "the size of the change in the potential's step between the two hollow stackings, in mV", "methods_and_checks": ["Plane-wave PAW DFT in VASP, for free-standing layers with static nuclei, each in its method's own structure. Any values in HSE06 or the RPA are instead single points on the r²SCAN+rVV10 structures. Each layer's type of structure is assumed, and it may never have been made in that form. r²SCAN+rVV10's steps are 10% off measured ones in bilayers and 20% in thicker stacks, for BN and dichalcogenides. It puts MoS₂'s above those of WS₂, MoSe₂ and WSe₂, where the one study of all four puts it lowest. Barriers, binding energies and gaps weren't checked against measurements, and the one wall's width that was is 51% too large. "], "members": [{"member": "MoSiGeN₄ (N–Si–N–Mo–N–Ge–N from the bottom)", "r²SCAN+rVV10": 86.3, "LDA": 111.8, "HSE06-D3(BJ)": 86.7}, {"member": "MoSi₂N₄", "r²SCAN+rVV10": 1.2, "LDA": 0.8, "HSE06-D3(BJ)": 0.8}, {"member": "WSi₂N₄", "r²SCAN+rVV10": 0.8, "LDA": 0.4, "HSE06-D3(BJ)": 0.9}], "agreement": {"margin": 1.0, "all methods": {"on_each_member's_sign": {"agree": 1, "disagree": 0, "too_close_to_tell": 2}, "on_each_pair's_order": {"agree": 2, "disagree": 0, "too_close_to_tell": 1}}, "LDA against r²SCAN+rVV10": {"on_each_member's_sign": {"agree": 1, "disagree": 0, "too_close_to_tell": 2}, "on_each_pair's_order": {"agree": 2, "disagree": 0, "too_close_to_tell": 1}, "mean_difference": 8.23, "mean_absolute_difference_as_percent_of_the_mean_size": 29.8, "mean_absolute_difference_in_changes_between_members_as_percent_of_their_mean_size": 30.3}, "HSE06-D3(BJ) against r²SCAN+rVV10": {"on_each_member's_sign": {"agree": 1, "disagree": 0, "too_close_to_tell": 2}, "on_each_pair's_order": {"agree": 2, "disagree": 0, "too_close_to_tell": 1}, "mean_difference": 0.0333, "mean_absolute_difference_as_percent_of_the_mean_size": 1.0, "mean_absolute_difference_in_changes_between_members_as_percent_of_their_mean_size": 0.9}}}]}